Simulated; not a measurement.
{"formula": "CsTbCdSe3", "space_group": "Cmcm", "property": "relaxed structure and ground state", "method": {"name": "r²SCANh", "program": "our DFT code", "in_general": "The crystal is relaxed with density functional theory in our DFT code, a plane-wave PAW code, using r²SCANh, a hybrid of r²SCAN with a tenth of exact exchange, with spin. DFT starts from a learned potential's guess (PET-MAD or PET-OMat) where that lies near the starting structure, and from the starting structure too where the guess goes far. A few collinear magnetic orders are tried wherever a moment survives, and the relaxation keeps the starting symmetry unless such an order lowers it. All this is at 0 K, for perfectly ordered crystals, without zero-point energy, spin–orbit coupling, a Hubbard U or long-range dispersion forces. Here r²SCAN relaxes each crystal first and searches its magnetic orders. r²SCANh then relaxes it again on a coarser k-mesh, and its energy is corrected to the usual mesh by the change that r²SCAN shows between the two. That leaves an error of about 2 meV per atom in an insulator, and up to 20 in a metal. Where both functionals give a crystal no moments and a gap of over 0.15 eV, and r²SCAN shows that the coarser mesh displaces its structure, that is corrected in the same way.", "caveats": ["Holding 4f in the core can leave false steps in formation energy against La and Lu, which keep it in the valence. We haven't measured them in r²SCANh. A frozen 4f shell overstates the lanthanides' contraction. In our r²SCAN tests against measured cells, insulators' volumes were typically 2% too large with Pr or Nd and 1 to 2% too small with Dy to Tm, against 0.5% too large with Y, La or Lu.", "Our PAW files hold the 4f electrons of Tb in the core, as those of a trivalent ion, so its 4f moments and levels are left out unless a method treats that shell by name."]}, "notes": ["Tb is calculated as trivalent, with its 4f electrons held in the core, so their moment and levels are left out. Its PAW file is pslibrary's, regenerated by Quantum ESPRESSO 7.5's atomic code with an added f projector that was set by agreement with VASP.", "Holding 4f in the core can leave false steps in formation energy against La and Lu, which keep it in the valence. We haven't measured them in r²SCANh. A frozen 4f shell overstates the lanthanides' contraction. In our r²SCAN tests against measured cells, insulators' volumes were typically 2% too large with Pr or Nd and 1 to 2% too small with Dy to Tm, against 0.5% too large with Y, La or Lu."], "values": {"volume_Å3_per_atom": 32.13, "density_g_per_cm3": 5.52, "formation_energy_eV_per_atom": -1.656, "band_gap_eV": 3.22, "least_direct_gap_eV": 3.22, "magnetic_order_without_4f_moments": "none"}, "structure": {"cell": {"a": 4.283, "b": 16.116, "c": 11.173}, "sites": [["Cs", "4c", 0, 0.2573, 0.25], ["Tb", "4a", 0, 0, 0], ["Cd", "4c", 0, 0.5412, 0.25], ["Se", "4c", 0, 0.9415, 0.25], ["Se", "8f", 0, 0.3817, 0.5462]], "relaxed_in": "r²SCANh", "starting_structure": "a measured one from the Crystallography Open Database", "before_relaxation": {"space_group": "Cmcm", "cell": {"a": 4.261, "b": 15.832, "c": 11.11}, "sites": [["Cs", "4c", 0, 0.2574, 0.25], ["Tb", "4a", 0, 0, 0], ["Cd", "4c", 0, 0.5416, 0.25], ["Se", "4c", 0, 0.9402, 0.25], ["Se", "8f", 0, 0.3793, 0.546]]}}, "measured": ["Measured at 153 K: a = 4.261 Å, b = 15.832 Å and c = 11.110 Å (Mitchell et al., Inorganic Chemistry, 2003; COD 4313793). The relaxed volume is 2.9% larger. In the measured cell, the relaxed fractional coordinates put every atom within 0.04 Å of its measured place."], "notes_on_the_results": {"notes": ["Relaxed CsTbCdSe₃: space group Cmcm, 12 atoms in the primitive cell, 32.13 Å³ per atom, 5.52 g/cm³", "Neighbours: Cs has 8 Se (2 at 3.66, 4 at 3.85 and 2 at 3.87 Å). Tb has 6 Se (4 at 2.91 and 2 at 2.95 Å) [TbSe₆ octahedron, angles 85 to 95°]. Cd has 4 Se (2 at 2.59 and 2 at 2.68 Å) [CdSe₄ tetrahedron, angles 106 to 123°]. Se1 has 2 Cd at 2.68 Å (106° apart), 2 Tb at 2.95 Å and 2 Cs at 3.66 Å. Se2 has 1 Cd at 2.59 Å, 2 Tb at 2.91 Å and 3 Cs (2 at 3.85 and 1 at 3.87 Å). The shortest Tb–Cd distance is 3.58 Å.", "Formation energy: −1.656 eV per atom, from bcc Cs (space group Im-3m), hcp Tb (space group P6_3/mmc, with weak ferromagnetic 5d moments in r²SCANh), hcp Cd (space group P6_3/mmc) and trigonal Se (space group P3_121).", "Magnetism: no moments. Tb's 4f moment is left out, since its 4f electrons are held in the core.", "r²SCAN had relaxed the crystal to 32.18 Å³ per atom.", "Band gap (r²SCANh): 3.22 eV, direct, at Γ. On this structure r²SCAN's gap is 2.67 eV, and direct."]}, "run_times": {"this_calculation": ["Our DFT code, r²SCAN single point, 4 runs (12 atoms): from 11 s (20 k-points) to 22 s (120 k-points) on 4 vCPUs (AMD EPYC), summing to 64 s.", "Our DFT code, r²SCAN relaxation (12 atoms, 24 k-points, 5 steps): 18 s on 4 vCPUs (AMD EPYC).", "Our DFT code, r²SCANh relaxation (12 atoms, 20 k-points, 4 steps): 3.3 min on 16 vCPUs (AMD EPYC).", "Our DFT code, r²SCAN single point with band energies (12 atoms, 24 k-points, bands at 49 k-points): 7 s on 16 vCPUs (AMD EPYC).", "Our DFT code, r²SCAN single point with band energies (12 atoms, 24 k-points, bands at 8 k-points): 10 s on 4 vCPUs (AMD EPYC).", "Our DFT code, r²SCANh single point with band energies (12 atoms, 24 k-points, bands at 1 k-point): 65 s on 16 vCPUs (AMD EPYC).", "Together these used 78 vCPU-minutes."]}}